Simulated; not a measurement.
{"fragment": "Hf(NH3)Cp2Cl2", "formula": "HfC10H13NCl2", "abbreviations": {"Cp": "cyclopentadienyl, C5H5"}, "face": "HfN(100)", "about": "Part of a network of reactions for the thermal atomic layer deposition of HfN on itself. The slab was cut from the crystal at rev-vdW-DF2's lattice (a = 4.529 Å), and is 6.9 Å thick, with its lowest 50% of atoms held and Hf and N outermost. In rev-vdW-DF2 it had the lowest surface energy of 6 endings with the film's own formula, of 6 low-index faces that aren't polar, each in its smallest cell. In rev-vdW-DF2's tests of this slab with Cl, CO and an adatom, a finer k-mesh than the energies' moved an energy of adsorption by up to 0.02 eV (1.1%), a wider cell (where the site was the same) by 0.01 eV (0.6%), and more held layers by 0.07 eV (3.0%), where the percentages are of those energies' mean size. Its low work function can bring the program's warning of density in the vacuum, but 7.5 Å more vacuum moved the energies of NH₃, NH₂ and Br by at most 0.001 eV (0.1% of their binding). Vibrations are taken on a rigid slab, so by the reduced mass the stretch of a bond to one of its N, other than H's, can be a quarter or more too low.", "method": "Plane-wave PAW DFT. rev-vdW-DF2 made the structures and vibrations, from starts that learned potentials proposed, and r²SCAN+rVV10, optB88-vdW and RPBE are single points on those structures. optB88-vdW is close kin to rev-vdW-DF2, so their agreement shows little, and RPBE has no dispersion, so it binds large fragments too weakly. A star marks what is adsorbed. Each fragment is alone in its cell on a clean face, where a film that grows is crowded and rough. Energies are electronic, with no zero-point energy unless they say so. The slab is Hf60N60, with its lowest 60 atoms held, in a cell of 1.54 nm² by 27.5 Å, with a dipole correction. Its k-mesh is 2×2 shifted for structures and 3×3 shifted for energies, which are extrapolated from a Gaussian smearing of 0.2 eV. Each energy had a search for lower electronic states. rev-vdW-DF2's also tested for a magnet, and the other methods have spin only where it found one. Free molecules and solids were relaxed in rev-vdW-DF2 too, in cells and meshes of their own, and each method has one cutoff for them and the slab. Atoms count as bonded within 1.22 times the sum of their covalent radii plus 0.1 Å, and hollows of different stacking aren't told apart. Wavenumbers are with the slab held still, so by the reduced mass the stretch of a bond to one of its atoms is too low, by up to about half where that atom is much the lighter.", "search": "The learned potential PET-MAD relaxed 112 starts, which were made by docking it at random sites. It then tried 96 changes to the lowest. Another learned potential relaxed 144 more starts. DFT relaxed 4 of the proposed structures.", "known_errors": ["Against 9 binding energies of H, O and small molecules on Ru, Rh and Ir, derived from measurements, the mean absolute error was 0.33 eV (29% of the mean size) in rev-vdW-DF2, 0.49 (43%) in r²SCAN+rVV10, 0.33 (29%) in optB88-vdW and 0.29 (25%) in RPBE. In rev-vdW-DF2, all of them were too strong. RPBE's error is mostly that of NH₃ and two alkanes, which it binds too weakly or not at all. In rev-vdW-DF2, 7 differences between them of over 0.2 eV (0.61 on average) were 25% off, and 100% had the right sign. So rev-vdW-DF2 missed our pass mark (0.2 eV and 25%, with differences under 50% off and 85% right in sign). Trends between faces are barely tested. No measured case had a halogen, a precursor or a large ligand, or was on Mo or a compound.", "In all 26 whole reactions that were checked against tabulated enthalpies (of metal halides, carbonyls and RuO₄), all four methods put the way from the gaseous precursor to the film too far uphill, by a mean 1.6 to 1.9 eV a molecule (47% to 57% of the mean size). Their spread doesn't show this error, and how it's shared among the steps is unknown.", "A random 75 early fragments were searched again, about three times as hard and from another seed. In rev-vdW-DF2 that found a state over 0.1 eV lower (3% of a mean formation energy) in 6 of them, by at most 0.8 eV. The larger ones among them had had about 50 to 65 starts on PET-MAD, where later ones have 112."], "first_starts_that_became_something_else_on_PET-MAD": {"Hf(NH3)Cp2Cl* + Cl*": 62, "HfCp2Cl2* + NH3*": 5, "Hf(NH3)Cp2* + 2 Cl*": 2}, "formation_energy_eV": {"reaction": "Hf(solid) + 10 CH4(g) + 2 HCl(g) + NH3(g) → Hf(NH3)Cp2Cl2* + 16 H2(g)", "r²SCAN+rVV10": 5.27, "optB88-vdW": 4.29, "RPBE": 8.63, "signs": "agree"}, "in_rev-vdW-DF2": {"bonded": "C to 1 Hf (×2); H to 1 Hf; Cl to 1 Hf", "bonds_to_the_slab_Å": {"C4–Hf(s)": [2.45], "C6–Hf(s)": [2.34], "H9–Hf(s)": [2.32], "Cl23–Hf(s)": [2.75]}, "own_bonds_Å": {"C2–C4": 1.46, "Hf1–C6": 2.62, "C4–C6": 1.56, "Hf1–H7": 2.17, "C6–H7": 1.14, "Hf1–C8": 2.25, "C6–C8": 1.54, "C2–C10": 1.38, "C8–C10": 1.48, "Hf1–C12": 2.5, "Hf1–C14": 2.5, "C12–C14": 1.42, "Hf1–C16": 2.49, "C14–C16": 1.42, "Hf1–C18": 2.48, "C16–C18": 1.42, "Hf1–C20": 2.5, "C12–C20": 1.42, "C18–C20": 1.42, "Hf1–Cl22": 2.46, "Hf1–Cl23": 2.58, "Hf1–N24": 2.33}, "bader_charge_e": -1.28, "bader_charges_e": {"Hf1": 2.13, "C2": -0.13, "C4": -0.32, "C6": -0.41, "C8": -0.37, "C10": -0.15, "C12": -0.15, "C14": -0.14, "C16": -0.14, "C18": -0.15, "C20": -0.14, "Cl22": -0.69, "Cl23": -0.72, "N24": -1.08}, "work_function_eV": {"clean": 2.87, "with_it": 2.74}, "d_band_centre_of_the_bonded_atoms_when_clean_eV": 1.44, "largest_move_of_a_slab_atom_Å": 0.22, "wavenumbers_cm-1": "27 33 43 48 59 59 101 106 113 123 130 150 167 185 203 216 229 253 275 277 281 288 330 357 406 538 568 600 602 633 649 657 676 711 781 786 787 809 820 831 834 847 849 862 880 891 949 985 989 1001 1010 1049 1056 1064 1123 1138 1196 1216 1247 1259 1325 1358 1363 1422 1431 1450 1553 1585 2532 2623 2927 3042 3066 3110 3124 3137 3143 3156 3305 3381 3462", "poses_and_their_eV_above_it_on_the_structures_mesh": [["C to 1 Hf (×2); H to 1 Hf; Cl to 1 Hf", 0.0], ["C to 1 Hf (×2); Cl to 1 Hf (×2)", 0.06]], "structure_Å": "Hf1 0.00 0.00 4.21; C2 -0.25 3.64 2.60; H3 -0.28 4.72 2.82; C4 -1.43 2.85 2.25; H5 -2.37 3.06 2.80; C6 -0.95 1.37 2.18; H7 -1.57 0.69 2.87; C8 0.54 1.44 2.56; H9 1.27 0.75 2.04; C10 0.89 2.88 2.66; H11 1.90 3.25 2.88; C12 1.77 0.49 5.91; H13 1.77 1.44 6.44; C14 1.11 -0.70 6.34; H15 0.49 -0.80 7.23; C16 1.38 -1.71 5.39; H17 0.99 -2.72 5.41; C18 2.20 -1.14 4.37; H19 2.56 -1.66 3.49; C20 2.45 0.22 4.70; H21 3.05 0.92 4.13; Cl22 -2.14 -0.49 5.31; Cl23 -0.39 -2.02 2.65; N24 -0.59 2.04 5.16; H25 -1.41 2.37 4.64; H26 0.12 2.77 5.06; H27 -0.87 1.95 6.14; Hf(s) -2.02 3.67 0.02; Hf(s) -1.27 0.58 0.01; Hf(s) 1.85 1.36 -0.12; Hf(s) -0.48 -2.52 -0.05"}, "doubts": ["Some of these results are doubtful; see the notes after them."], "notes_on_the_results": {"doubts": ["In DFT 2 of its 4 starts didn't stay whole, and the lowest of those became Hf(NH3)Cp2Cl* + Cl*, so this minimum may be a high and short-lived one, whose energy is no guide to how strongly the face binds it."]}, "run_times": ["a search for a fragment's poses with the learned potential PET-MAD (147 atoms): 1,487 s on 16 vCPUs (AMD EPYC).", "relaxations with a learned potential, and not DFT (147 atoms): 45 s on one shared H100.", "rev-vdW-DF2 relaxation of a slab, 5 runs (120 to 147 atoms): 125 to 9,359 s each on 16 vCPUs (AMD EPYC, Intel Xeon).", "a run of the DFT code that needed more memory, 3 runs (120 to 147 atoms): 260 to 345 s each on 16 vCPUs (AMD EPYC).", "rev-vdW-DF2 single point on a slab, with a search for lower electronic states, 3 runs (120 to 147 atoms): 1,102 to 1,533 s each on 32 vCPUs (Intel Xeon).", "r²SCAN+rVV10 single point on a slab, with a search for lower electronic states, 2 runs (120 to 147 atoms): 903 to 994 s each on 16 vCPUs (AMD EPYC, Intel Xeon).", "optB88-vdW single point on a slab, with a search for lower electronic states, 2 runs (120 to 147 atoms): 273 to 323 s each on 16 vCPUs (Intel Xeon).", "RPBE single point on a slab, with a search for lower electronic states, 2 runs (120 to 147 atoms): 226 to 234 s each on 16 vCPUs (AMD EPYC, Intel Xeon).", "rev-vdW-DF2 single point on a slab, with a search for lower electronic states (120 atoms): 122 s on 16 vCPUs (AMD EPYC).", "rev-vdW-DF2 force constants of an adsorbate by finite differences in the DFT code, 5 runs (147 atoms): 1,505 to 3,136 s each on 16 vCPUs (AMD EPYC, Intel Xeon)."]}